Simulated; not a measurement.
{"material": "amorphous SiO₂/largely crystalline HfO₂ with an oxide layer of 75% Al and 25% Ho", "family": "dipole layers between amorphous silica and largely crystalline hafnia", "design": {"dopant": "Al", "codopant": "Ho", "share": 25}, "added_cations_1e14_per_cm2": {"Al": 5.44, "Ho": 1.81}, "method": "Learned potentials made this structure. NEP89 quenched the two films, and PET-MAD relaxed them, and then, with every mass set to 25 u, melted the middle of the stack at 5000 K, held it at 3200 K for 4.5 ps, cooled it to 1400 K in 9 ps and then to 100 K, and relaxed it. r²SCAN in our DFT code at 500 eV (PAW, Γ point, dipole correction) then relaxed it for up to 12 steps, towards 0.12 eV/Å. Atoms tagged 0 stayed where the potentials put them, and those tagged 2 moved as one body. The undoped stacks' and crystalline oxides' values were calculated beforehand in our DFT code, with the same PAW files. A threshold shift is the vacuum step of a blank, which is the same stack with a layer of HfO₂, less this stack's. The learned potential is poor for open 4f shells, so it melted Y in place of Ho, and only the DFT relaxation tells the two apart. There Ho is trivalent, with its 4f electrons held in the core, so their levels are left out of the gap.", "check_against_measurements": "This method missed its check: for six elements, differences between mean shifts were 0.32 V off, where 0.25 was allowed and predicting no change gives 0.44. That supports a large change's direction, and not its size. The other quantities are unchecked. Measured with Al alone, in other stacks: +40 mV for each 10¹⁴/cm² (Suarez-Segovia et al., IEEE Electron Device Letters), and +0.12 V for 0.56 nm of its oxide (Zheng et al., IEEE Transactions on Electron Devices, 2022). No measured shift was compared for Ho.", "limits": "There is no silicon channel, gate metal or fixed charge, and the layer was put at the interface by hand. The potentials have no explicit long-range electrostatics. PET-MAD's energies favour large dipoles more than r²SCAN's do, so it probably exaggerates differences between layers. The slab's free faces can set its gap. The melt's height is fixed by an assumed volume for each oxide, which the added thickness mostly repeats.", "note": "This is one small glass. Its step scatters from glass to glass by 0.6 to 1.2 V, depending on the layer, so only the mean of many is a prediction. A state's shares are as our DFT code divides it among the atoms, and another division would give other shares.", "caution": "Some of these results are doubtful; see the notes after them.", "zero_of_the_shifts": "The blank only adds HfO₂ to HfO₂, which should shift nothing, yet its vacuum step lies 0.26 ± 0.05 V from that of the stack with no layer, for an unknown cause. So the zero of these shifts is unsure by about that much, and those from the blank were mostly more negative than the measured ones.", "threshold_shift_of_all_cells_V": {"mean": 0.084, "standard_error": 0.072, "cells": 127, "mean_from_the_stack_with_no_layer": 0.348}, "r2SCAN": {"vacuum_step_hafnia_less_silica_eV": -1.757, "slab_gap_eV": 4.35, "highest_filled_state_shares": {"O": 0.95, "Si": 0.03, "Hf": 0.0, "Al": 0.0, "Ho": 0.01}, "lowest_empty_state_shares": {"O": 0.4, "Si": 0.0, "Hf": 0.6, "Al": 0.0, "Ho": 0.0}, "threshold_shift_V": 0.169, "largest_force_left_eV_per_angstrom": 0.2, "dopants": {"Al": {"effective_coordination_number": 4.16, "oxygen_bond_angstrom": 1.781, "share_of_its_oxygens_on_Si": 0.32, "share_of_its_oxygens_on_Hf": 0.77}, "Ho": {"effective_coordination_number": 4.85, "oxygen_bond_angstrom": 2.209, "share_of_its_oxygens_on_Si": 0.12, "share_of_its_oxygens_on_Hf": 0.88}}, "Si_O_Si_bridges": 42, "oxygens_on_one_Si": 12, "O_O_bonds": 0}, "structure_from_the_learned_potentials": {"cell_angstrom": [10.5, 10.5, 29.0], "elements": "O Si O O Si O O O O O O O Si Si O O Si Si O O Si O O O O O O Si Si O Si Si O Si Si Si O Si O O O Si Si O O O O O Si Si O O Si Si O O O O O O Si O O O O Si O O O O Si O O O O Hf O O Hf O O O O O O O Hf O O O O O O Hf O O O O Hf O O O Hf Hf O O Hf Hf O O O O O O O O Hf O Hf O Hf Hf O Hf O Hf O Hf O Hf Hf O Hf O O Hf O Hf Hf O O Hf O Hf O Al Al Al O Ho O Al Ho O O Al O Al O O O O O O", "tags": "11101010001001110000010010011111101100010101111100010010000101001011001012222211221111222121212211221211112221111112122212222121211121212221121111111111111111111111", "positions_angstrom": [[5.131, 6.238, 12.033], [0.56, 8.933, 10.94], [9.957, 2.25, 11.397], [10.174, 3.996, 5.443], [4.594, 0.723, 13.965], [6.128, 1.006, 5.921], [5.894, 1.328, 10.558], [4.032, 7.667, 8.544], [0.287, 7.834, 7.759], [8.171, 8.088, 8.108], [4.1, 1.01, 12.421], [9.475, 1.37, 5.834], [5.433, 10.312, 6.815], [3.293, 3.432, 9.626], [9.857, 8.264, 10.049], [0.166, 0.004, 10.626], [9.619, 8.668, 8.508], [2.504, 10.096, 7.077], [2.319, 4.42, 5.821], [2.261, 8.677, 6.274], [0.765, 8.012, 6.214], [4.176, 4.168, 10.768], [1.303, 0.606, 6.704], [10.314, 9.224, 5.604], [6.902, 6.879, 10.175], [5.412, 8.695, 6.497], [7.575, 3.194, 5.745], [1.813, 4.482, 13.758], [4.38, 0.824, 10.823], [4.509, 2.046, 14.903], [4.647, 4.699, 12.246], [9.255, 0.849, 10.916], [10.048, 4.424, 10.119], [4.936, 7.294, 7.24], [1.69, 2.364, 16.288], [0.443, 3.48, 11.055], [6.409, 2.52, 8.047], [6.594, 1.3, 9.108], [6.242, 6.45, 7.687], [1.757, 3.358, 10.124], [8.523, 5.543, 8.667], [6.595, 6.922, 11.761], [10.264, 0.127, 6.488], [8.184, 1.141, 9.668], [0.859, 4.107, 12.499], [3.627, 1.815, 9.732], [5.921, 3.893, 12.849], [6.555, 8.446, 12.206], [9.132, 2.937, 6.151], [0.816, 5.0, 6.075], [6.099, 10.469, 8.298], [2.027, 8.284, 10.504], [6.217, 2.586, 6.422], [9.75, 4.507, 8.54], [3.322, 4.693, 13.247], [9.269, 3.171, 7.755], [0.504, 5.069, 7.673], [4.152, 6.164, 6.364], [0.719, 6.55, 5.511], [4.243, 9.728, 10.483], [3.755, 4.588, 6.594], [1.672, 3.363, 14.982], [2.544, 9.824, 8.669], [3.454, 4.271, 8.158], [7.73, 6.102, 12.631], [7.463, 6.754, 8.68], [3.766, 10.008, 14.667], [6.194, 0.183, 14.001], [3.888, 0.28, 6.674], [4.923, 3.544, 6.096], [3.286, 8.755, 9.582], [9.679, 10.195, 7.951], [3.759, 0.63, 19.875], [2.695, 2.521, 21.537], [10.47, 2.512, 21.732], [4.1, 7.762, 22.027], [2.728, 0.764, 23.488], [7.979, 0.764, 23.489], [10.347, 5.024, 16.068], [5.411, 0.303, 16.789], [10.463, 6.009, 21.736], [7.973, 4.263, 23.503], [1.436, 3.914, 19.468], [9.238, 4.296, 19.933], [1.044, 5.723, 14.548], [5.453, 2.94, 18.015], [9.346, 4.259, 22.028], [2.724, 4.261, 23.498], [0.289, 0.758, 23.547], [1.002, 5.929, 17.6], [2.687, 6.007, 21.54], [9.1, 1.005, 19.898], [7.937, 6.007, 21.542], [7.868, 5.933, 19.418], [7.946, 2.523, 21.542], [10.47, 9.507, 21.728], [1.347, 1.272, 19.3], [3.807, 7.922, 19.951], [1.437, 2.512, 23.12], [7.976, 7.76, 23.493], [1.384, 7.596, 19.516], [5.535, 7.767, 23.557], [7.477, 4.593, 13.923], [7.756, 9.532, 19.434], [7.089, 1.916, 15.945], [6.592, 4.34, 19.813], [4.1, 4.263, 22.027], [6.688, 2.515, 23.124], [5.216, 9.512, 21.735], [6.564, 7.912, 19.516], [6.536, 0.559, 19.404], [2.956, 2.575, 17.273], [6.314, 5.971, 17.993], [3.925, 4.227, 19.898], [3.876, 5.871, 18.112], [0.285, 7.76, 23.552], [7.282, 10.33, 15.952], [5.539, 0.763, 23.55], [9.351, 7.758, 22.024], [5.532, 4.263, 23.556], [4.919, 7.611, 18.337], [4.105, 0.765, 22.023], [2.724, 7.76, 23.495], [6.683, 6.012, 23.128], [5.221, 2.516, 21.734], [7.226, 2.387, 19.53], [5.213, 6.015, 21.741], [2.34, 9.576, 19.407], [2.694, 9.51, 21.539], [2.286, 5.751, 19.358], [10.439, 7.645, 18.109], [3.372, 9.077, 17.709], [1.436, 9.508, 23.12], [0.541, 9.63, 18.279], [7.946, 9.51, 21.54], [3.014, 2.404, 19.312], [0.282, 4.259, 23.554], [9.356, 0.759, 22.022], [6.686, 9.512, 23.122], [9.145, 7.729, 19.786], [8.955, 6.147, 17.621], [1.432, 6.007, 23.124], [8.005, 9.128, 17.468], [10.336, 2.638, 19.186], [8.993, 6.103, 15.022], [7.324, 9.713, 13.016], [4.261, 9.576, 16.259], [5.224, 4.609, 18.631], [9.241, 0.62, 16.203], [7.295, 6.962, 16.164], [8.472, 0.153, 12.14], [5.349, 2.058, 16.453], [10.018, 7.786, 14.126], [8.04, 8.962, 14.558], [0.301, 3.003, 17.07], [0.221, 10.19, 16.602], [1.427, 0.81, 16.043], [8.764, 2.335, 16.336], [8.524, 2.71, 18.053], [9.043, 3.627, 15.182], [0.394, 8.57, 12.47], [6.38, 5.313, 15.242], [0.084, 8.473, 16.117], [5.493, 8.268, 16.433]]}, "structure_after_r2SCAN": {"cell_angstrom": [10.5, 10.5, 29.0], "elements": "O Si O O Si O O O O O O O Si Si O O Si Si O O Si O O O O O O Si Si O Si Si O Si Si Si O Si O O O Si Si O O O O O Si Si O O Si Si O O O O O O Si O O O O Si O O O O Si O O O O Hf O O Hf O O O O O O O Hf O O O O O O Hf O O O O Hf O O O Hf Hf O O Hf Hf O O O O O O O O Hf O Hf O Hf Hf O Hf O Hf O Hf O Hf Hf O Hf O O Hf O Hf Hf O O Hf O Hf O Al Al Al O Ho O Al Ho O O Al O Al O O O O O O", "tags": "11101010001001110000010010011111101100010101111100010010000101001011001012222211221111222121212211221211112221111112122212222121211121212221121111111111111111111111", "positions_angstrom": [[4.961, 6.47, 11.823], [0.576, 8.93, 10.936], [9.942, 2.223, 11.38], [10.174, 3.996, 5.443], [4.268, 1.144, 13.672], [6.128, 1.006, 5.921], [5.877, 1.282, 10.567], [4.032, 7.667, 8.544], [0.287, 7.834, 7.759], [8.171, 8.088, 8.108], [3.776, 1.335, 12.127], [9.475, 1.37, 5.834], [5.433, 10.312, 6.815], [3.242, 3.42, 9.543], [9.852, 8.264, 10.057], [0.174, 0.0, 10.582], [9.619, 8.668, 8.508], [2.504, 10.096, 7.077], [2.319, 4.42, 5.821], [2.261, 8.677, 6.274], [0.765, 8.012, 6.214], [4.008, 4.227, 10.718], [1.303, 0.606, 6.704], [10.314, 9.224, 5.604], [6.9, 6.936, 10.151], [5.412, 8.695, 6.497], [7.575, 3.194, 5.745], [1.742, 4.778, 13.522], [4.299, 0.888, 10.659], [4.172, 2.5, 14.555], [4.535, 4.917, 12.09], [9.264, 0.824, 10.879], [10.065, 4.408, 10.104], [4.936, 7.294, 7.24], [1.318, 2.698, 16.046], [0.455, 3.401, 10.963], [6.409, 2.52, 8.047], [6.594, 1.3, 9.108], [6.242, 6.45, 7.687], [1.71, 3.156, 9.988], [8.523, 5.543, 8.667], [6.394, 7.222, 11.632], [10.264, 0.127, 6.488], [8.174, 1.133, 9.665], [0.95, 4.095, 12.322], [3.736, 1.86, 9.468], [5.87, 4.188, 12.644], [6.243, 8.775, 11.888], [9.132, 2.937, 6.151], [0.816, 5.0, 6.075], [6.099, 10.469, 8.298], [2.018, 8.248, 10.477], [6.217, 2.586, 6.422], [9.75, 4.507, 8.54], [3.276, 4.994, 13.152], [9.269, 3.171, 7.755], [0.504, 5.069, 7.673], [4.152, 6.164, 6.364], [0.719, 6.55, 5.511], [4.174, 9.778, 10.463], [3.755, 4.588, 6.594], [1.44, 3.829, 14.862], [2.544, 9.824, 8.669], [3.454, 4.271, 8.158], [7.538, 6.632, 12.668], [7.463, 6.754, 8.68], [3.442, 10.454, 14.384], [5.874, 0.631, 13.64], [3.888, 0.28, 6.674], [4.923, 3.544, 6.096], [3.271, 8.744, 9.572], [9.679, 10.195, 7.951], [3.222, 1.118, 19.59], [2.094, 3.034, 21.227], [9.868, 3.025, 21.422], [3.498, 8.275, 21.717], [2.126, 1.277, 23.178], [7.378, 1.277, 23.179], [10.268, 5.352, 15.604], [5.108, 0.829, 16.436], [9.862, 6.522, 21.426], [7.372, 4.776, 23.193], [0.87, 4.413, 19.138], [8.597, 4.702, 19.622], [0.881, 6.046, 14.094], [5.111, 3.521, 17.561], [8.745, 4.772, 21.718], [2.122, 4.774, 23.188], [-0.313, 1.27, 23.237], [0.401, 6.385, 17.256], [2.085, 6.52, 21.23], [8.561, 1.48, 19.595], [7.335, 6.52, 21.232], [7.202, 6.552, 19.142], [7.345, 3.036, 21.232], [9.869, 10.02, 21.418], [0.797, 1.722, 19.056], [3.217, 8.391, 19.63], [0.836, 3.025, 22.81], [7.375, 8.273, 23.183], [0.804, 8.086, 19.146], [4.933, 8.28, 23.247], [7.313, 4.946, 13.794], [7.218, 10.127, 19.14], [6.807, 2.423, 15.502], [5.99, 4.884, 19.494], [3.498, 4.776, 21.717], [6.087, 3.028, 22.814], [4.614, 10.025, 21.426], [6.008, 8.455, 19.178], [6.02, 1.171, 19.092], [2.531, 2.908, 17.07], [5.701, 6.496, 17.67], [3.374, 4.71, 19.553], [3.278, 6.365, 17.765], [-0.317, 8.273, 23.242], [6.947, 10.795, 15.631], [4.938, 1.276, 23.24], [8.75, 8.271, 21.714], [4.931, 4.776, 23.246], [4.364, 8.106, 18.018], [3.504, 1.278, 21.714], [2.123, 8.273, 23.185], [6.082, 6.525, 22.818], [4.619, 3.029, 21.424], [6.738, 3.005, 19.15], [4.611, 6.528, 21.431], [1.798, 10.066, 19.075], [2.092, 10.024, 21.229], [1.716, 6.26, 19.03], [9.829, 8.159, 17.756], [2.944, 9.658, 17.412], [0.835, 10.02, 22.81], [0.092, 10.11, 17.857], [7.344, 10.023, 21.23], [2.442, 2.874, 19.076], [-0.319, 4.772, 23.244], [8.755, 1.272, 21.712], [6.085, 10.025, 22.812], [8.593, 8.327, 19.54], [8.267, 6.832, 17.476], [0.831, 6.52, 22.814], [7.608, 9.679, 17.207], [9.802, 3.108, 18.896], [8.778, 6.467, 14.924], [6.943, 10.05, 12.744], [3.903, 10.105, 15.994], [4.658, 5.105, 18.26], [8.889, 1.043, 15.776], [6.84, 7.393, 15.89], [8.469, 0.091, 12.103], [5.103, 2.588, 16.048], [9.388, 8.185, 13.738], [7.487, 9.266, 14.343], [-0.1, 3.326, 16.747], [-0.162, 10.581, 16.16], [1.081, 1.186, 15.64], [8.495, 2.762, 15.982], [8.1, 3.145, 17.666], [8.889, 3.967, 14.766], [0.429, 8.638, 12.477], [6.151, 5.578, 15.1], [-0.45, 8.891, 15.713], [5.057, 8.744, 16.171]]}, "notes_on_the_results": {"known_limit": "Where our DFT code holds a lanthanide's 4f shell in the core, it uses pslibrary's PAW files with an added f projector. That projector was set by agreement with VASP, so a repeat in VASP isn't wholly independent. "}, "run_times": ["melt and quench of 2 cells with the learned potential PET-MAD, 64 runs (164 atoms): 3,241 to 6,886 s each on 4 vCPUs (AMD EPYC, Intel Xeon).", "r²SCAN relaxation in our DFT code, 128 runs (164 atoms): 120 to 968 s each on 16 vCPUs (AMD EPYC, Intel Xeon).", "HSE06 single point in our DFT code, 4 runs (164 atoms): 566 to 756 s each on 16 vCPUs (AMD EPYC, Intel Xeon)."]}